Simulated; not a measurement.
{"formula": "CuAuGa2O4", "space_group": "P-6m2", "property": "infrared spectrum", "method": {"name": "r²SCAN, from the harmonic vibrations at Γ and the Born charges", "program": "dft", "known_error": "In our tests of r²SCAN on 200 measured infrared and Raman lines of 41 crystals, half of the frequencies were within 1.6% and nine in ten within 7%, soft ones worst, but no intensity was compared with a measurement."}, "notes": ["By symmetry, the optical modes are 3A1′ + 3E″, seen in Raman spectra alone; 4A2″, seen in infrared spectra alone; and 4E′, seen in both Raman and infrared spectra.", "Only a few kinds of bond are examined in naming a mode's motion, so it may also stretch others.", "The lines are at their harmonic, transverse frequencies. Stability away from Γ wasn't calculated. Intensities are areas, averaged over directions and for a mole of the formula as it's written. A relative one has the largest as 100, and is null where symmetry forbids the line. Brackets give the direction of the field that is absorbed. Only the main shares of the kinetic energy are given.", "The values leave out spin–orbit coupling.", "The remaining notes are on the crystal's structure and ground state.", "r²SCAN binds monovalent Cu in oxides too weakly against divalent Cu and the metal, by about 0.1 eV for each Cu atom in our test against measurement. So it makes Cu₂O unstable against CuO and Cu, though the real one is stable.", "r²SCAN puts Cu's and Ag's filled d levels too high, so such a compound's gap is typically 0.8 to 1.5 eV too narrow, and can close."], "values": {"infrared_active_lines": 8, "strongest_line_cm-1": 382, "its_intensity_km_per_mol": 2109, "total_intensity_km_per_mol": 4516, "highest_polar_longitudinal_frequency_cm-1": 757, "lines": [{"frequency_cm-1": 50, "symmetry": "E″", "relative_intensity": null, "raman_active": true, "kinetic_energy": "Ga 71%, O 29%"}, {"frequency_cm-1": 74, "symmetry": "E′ (⊥ c)", "relative_intensity": 0, "raman_active": true, "kinetic_energy": "Au 55%, Cu 24%, Ga 15%"}, {"frequency_cm-1": 124, "symmetry": "E′ (⊥ c)", "relative_intensity": 0, "raman_active": true, "kinetic_energy": "Cu 60%, Ga 32%"}, {"frequency_cm-1": 186, "symmetry": "A2″ (∥ c)", "relative_intensity": 0, "raman_active": false, "kinetic_energy": "Au 51%, Cu 28%"}, {"frequency_cm-1": 222, "symmetry": "A1′", "relative_intensity": null, "raman_active": true, "kinetic_energy": "Ga 85%"}, {"frequency_cm-1": 324, "symmetry": "A2″ (∥ c)", "relative_intensity": 2, "raman_active": false, "kinetic_energy": "Ga 48%, Cu 45%"}, {"frequency_cm-1": 360, "symmetry": "E″", "relative_intensity": null, "raman_active": true, "kinetic_energy": "O 82%, Ga 18%"}, {"frequency_cm-1": 373, "symmetry": "E″", "relative_intensity": null, "raman_active": true, "kinetic_energy": "O 90%"}, {"frequency_cm-1": 382, "symmetry": "E′ (⊥ c)", "relative_intensity": 100, "raman_active": true, "kinetic_energy": "O 81%, Ga 17%"}, {"frequency_cm-1": 394, "symmetry": "E′ (⊥ c)", "relative_intensity": 31, "raman_active": true, "kinetic_energy": "O 94%"}, {"frequency_cm-1": 574, "symmetry": "A2″ (∥ c)", "relative_intensity": 79, "raman_active": false, "kinetic_energy": "O 84%"}, {"frequency_cm-1": 671, "symmetry": "A1′", "relative_intensity": null, "raman_active": true, "kinetic_energy": "O 90%"}, {"frequency_cm-1": 717, "symmetry": "A1′", "relative_intensity": null, "raman_active": true, "kinetic_energy": "O 96%", "motion": "stretches Cu–O"}, {"frequency_cm-1": 743, "symmetry": "A2″ (∥ c)", "relative_intensity": 2, "raman_active": false, "kinetic_energy": "O 91%", "motion": "stretches Cu–O"}]}, "structure": {"cell": {"a": 2.986, "c": 11.879}, "sites": [["Cu", "1a", 0, 0, 0], ["Au", "1d", "1/3", "2/3", 0.5], ["Ga", "2i", "2/3", "1/3", 0.2402], ["O", "2g", 0, 0, 0.1556], ["O", "2h", "1/3", "2/3", 0.3236]], "relaxed_in": "r²SCAN", "starting_structure": "a calculated one from the Open Quantum Materials Database"}, "ground_state": {"method": "r²SCAN", "program": "dft", "energy_above_hull_meV_per_atom": 77, "magnetic_order": "none"}, "notes_on_the_results": {"notes": ["The Born charges, as means over directions and each element's atoms, are 1.04 for Cu, 1.15 for Au, 3.28 for Ga and −2.19 for O. A line's dipole needn't follow from the mean Born charges, since their principal values run from 0.67 to 1.77 for Cu and from 0.74 to 1.97 for Au."]}, "run_times": {"this_property": ["r²SCAN DFPT Γ-point phonons, permittivity and Born charges with their ground state (8 atoms, 243 k-points, further k-points of its own for the field's response): 52 s on 16 vCPUs (Intel Xeon)."]}}